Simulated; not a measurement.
{"formula": "C8H10Li4O13", "space_group": "C222_1", "property": "orbital make-up of the electronic states", "method": {"name": "r²SCAN+rVV10, with Löwdin's projections of the states", "program": "our DFT code", "known_error": "In our tests on 61 crystals, our DFT code and VASP agreed within 0.05 eV on a centre and 1 point on a share nine times in ten, but another choice of orbitals often changes a share by 10 to 60% of itself, and typically moves a centre by 0.1 eV, or by 0.3 for an early metal's d and 0.7 for a metal's p."}, "notes": ["Our DFT code projects the states on free atoms' orbitals, made orthogonal by Löwdin's method, and our own script averages over energy, so counts and shares are approximate.", "A shell's centre is the mean energy of the middle 80% of its filled states, over all its element's atoms, and its marks are the means around their 10% and 90% points. Its count includes its share of the bonds, so a formally empty shell has one too.", "What a shell has below the lowest energy that is counted, as in the 2s bands of N, O and F, is left out, so its count can be short.", "Energies are from the valence-band top, and states are counted down to −12 eV. A shell may have gaps between its marks, so its centre is a mean and needn't be a level. Weight in a distant band can pull a mark far out, and the centre too.", "The shares of the highest filled and the lowest empty state are means over any states that are degenerate with them. Those within 0.3 eV can differ, since a flatter band nearby can outweigh that state.", "The rest of the states lies in shells that aren't named, such as most elements' outer s, or in no orbital, as between the atoms. Most metals' empty p shells aren't projected on, so their neighbours' counts and shares take in part of that weight.", "The remaining notes are on the crystal's structure and ground state.", "The gap in r²SCAN+rVV10 is typically 20 to 30% too narrow, by our tests."], "values": {"filled_shells": {"H 1s": {"electrons_per_atom": 0.5, "centre_eV": -5.98, "lower_mark_eV": -9.4, "upper_mark_eV": -1.9}, "C 2p": {"electrons_per_atom": 2.2, "centre_eV": -5.6, "lower_mark_eV": -9.2, "upper_mark_eV": -1.5}, "O 2p": {"electrons_per_atom": 4.8, "centre_eV": -3.27, "lower_mark_eV": -7.4, "upper_mark_eV": -0.7}}, "shares_within_0.3_eV_of_the_valence_band_top_percent": {"O 2p": 75, "C 2p": 19, "H 1s": 2, "the rest": 4}, "shares_within_0.3_eV_of_the_conduction_band_bottom_percent": {"C 2p": 54, "O 2p": 34, "H 1s": 4, "the rest": 8}, "shares_of_the_highest_filled_state_percent": {"O 2p": 76, "C 2p": 19, "H 1s": 1, "the rest": 3}, "shares_of_the_lowest_empty_state_percent": {"C 2p": 53, "O 2p": 33, "H 1s": 5, "the rest": 9}}, "structure": {"cell": {"a": 5.538, "b": 9.275, "c": 24.371}, "sites": [["Li", "8c", 0.1646, 0.2378, 0.3043], ["Li", "8c", 0.2562, 0.2124, 0.5327], ["H", "8c", 0.0342, 0.439, 0.9374], ["H", "8c", 0.1177, 0.4249, 0.231], ["H", "8c", 0.1358, 0.4636, 0.6638], ["H", "8c", 0.2333, 0.0911, 0.9207], ["H", "8c", 0.2796, 0.2586, 0.1619], ["C", "8c", 0.0003, 0.033, 0.6765], ["C", "8c", 0.0458, 0.0614, 0.4408], ["C", "8c", 0.1849, 0.0599, 0.1468], ["C", "8c", 0.1971, 0.0242, 0.0847], ["O", "4b", 0, 0.3618, 0.25], ["O", "8c", 0.039, 0.1669, 0.8223], ["O", "8c", 0.0626, 0.177, 0.4674], ["O", "8c", 0.125, 0.3893, 0.5599], ["O", "8c", 0.1278, 0.207, 0.1533], ["O", "8c", 0.1813, 0.0287, 0.3029], ["O", "8c", 0.2174, 0.0252, 0.5682]], "relaxed_in": "r²SCAN+rVV10", "starting_structure": "a measured one from the Crystallography Open Database"}, "ground_state": {"method": "r²SCAN+rVV10", "program": "our DFT code", "energy_above_hull_meV_per_atom": 118, "magnetic_order": "none"}, "run_times": {"this_property": ["Our DFT code, r²SCAN+rVV10 single point with density of states (70 atoms, 108 k-points, 432-point k-mesh for the density of states): 3.6 min on 16 vCPUs (AMD EPYC)."]}}